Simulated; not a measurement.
{"formula": "K3Ir2H9", "space_group": "P6_3/mmc", "property": "band gap", "method": {"name": "HSE06, without phonons or spin–orbit coupling, but for the values that name the coupling", "program": "dft", "known_error": "In our tests on nine compounds of Pd, Pt or Ir without moments, none an oxide, fluoride or chloride, HSE06 missed the measured gap by 0.3 eV on average, either way."}, "notes": ["If this gap lies between the filled and the empty d levels of Ir, excitations within that shell can absorb light far below it.", "The change that spin–orbit coupling makes to the gap is from HSE06 made self-consistent with it."], "structure": {"cell": {"a": 5.681, "c": 14.492}, "sites": [["K", "2b", 0, 0, 0.25], ["K", "4f", "1/3", "2/3", 0.084], ["Ir", "4f", "1/3", "2/3", 0.6632], ["H", "6h", 0.5281, 0.0562, 0.25], ["H", "12k", 0.2094, 0.4188, 0.5908]], "relaxed_in": "r²SCAN", "starting_structure": "a calculated one from the Alexandria database"}, "values": {"band_gap_eV": 3.51, "gap_type": "direct", "valence_top_at": "M", "conduction_bottom_at": "M", "least_direct_gap_eV": 3.51, "band_gap_with_spin_orbit_eV": 3.45, "least_direct_gap_with_spin_orbit_eV": 3.45}, "ground_state": {"method": "r²SCAN", "program": "dft", "energy_above_hull_meV_per_atom": 0, "band_gap_eV": 2.57, "band_gap_with_spin_orbit_eV": 2.45, "magnetic_order": "none"}, "notes_on_the_results": {"notes": ["The valence bands are as high at Γ, to within 0.01 eV."]}, "run_times": {"this_property": ["HSE06 single point with band energies, 2 runs (28 atoms): 9 s (18 k-points, bands at 1 k-point) and 17 s (32 k-points, bands at 2 k-points) on 16 vCPUs (AMD EPYC).", "HSE06+SOC single point with band energies (28 atoms, 18 k-points, bands at 1 k-point): 51 s on 32 vCPUs (AMD EPYC).", "Together these used 34 vCPU-minutes."]}}